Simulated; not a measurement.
{"formula": "TaNb4Ni4P4", "space_group": "I4/m", "property": "optical response and colour of a metal", "method": {"name": "r²SCAN", "program": "dft", "known_error": "In our tests on 21 metals, its reflectance near 633 nm missed the measured one by 4 percentage points in the median, but by 19 to 28 in copper, TiN and AuAl₂, and in an earlier test by 38 in VN."}, "notes": ["The spectrum is that of independent particles, without local fields or spin–orbit coupling. The free electrons' damping isn't calculated, but taken as 0.1 eV. The transitions between bands are smeared by 0.1 eV, and their lifetimes, which would smooth peaks and dips, are left out.", "A reflectance is a flat surface's at normal incidence, and the colour is that of its mirror reflection in daylight. They and ε are means over polarisations. The film is free-standing and has that mean ε, and the sunlight is AM1.5G. The sphere is far smaller than the wavelength, and a value for a range is a mean over photon energy.", "The lowest plasmon is taken as the first energy at which ε₁ rises through zero with an ε₂ under 2, or under 5 if that zero is sharp. The strongest peak of energy loss can lie far higher. Over 8 eV ε₁ often grazes zero, so the plasmon can be many eV wide, and another zero could have counted. Its energy hasn't been tested against measurement."], "structure": {"cell": {"a": 9.921, "c": 3.51}, "sites": [["Ta", "2a", 0, 0, 0], ["Nb", "8h", 0.3057, 0.3688, 0], ["Ni", "8h", 0.1098, 0.5843, 0], ["P", "8h", 0.0548, 0.2605, 0]], "relaxed_in": "r²SCAN", "starting_structure": "a calculated one, made by putting other elements into a structure from the Materials Project or the Crystallography Open Database and relaxing it with the learned potential PET-OMat"}, "values": {"unscreened_plasma_energy_of_free_electrons_eV": 2.41, "least_unscreened_plasma_energy_over_polarisations_eV": 2.33, "polarisation_of_plasmon_and_onset": "none, as they are those of the mean ε", "lowest_plasmon_eV": 21.8, "interband_onset_eV": null, "reflectance_percent": {"450 nm": 50, "550 nm": 51, "633 nm": 53, "650 nm": 53}, "permittivity_at_633_nm": {"ε1": 5.6, "ε2": 23}, "interband_ε2": {"0.5 eV": 58, "0.75 eV": 51, "1 eV": 42, "1.25 eV": 32, "1.5 eV": 30, "2 eV": 23, "3 eV": 18, "5 eV": 11}, "colour_CIELAB": {"L*": 77, "a*": 1, "b*": 1, "C*": 1}, "sunlight_absorbed_by_an_opaque_piece_percent": 44, "daylight_through_a_10_nm_film_percent": 21, "width_of_hyperbolic_range_eV": 0.0, "absorption_of_a_small_sphere_in_water_um2_per_um3": {"400 to 700 nm": 12, "700 to 1350 nm": 4.3}, "mean_interband_ε2_from_800_to_2500_nm": 42}, "ground_state": {"method": "r²SCAN", "program": "dft", "energy_above_hull_meV_per_atom": 0, "magnetic_order": "none"}, "notes_on_the_results": {"notes": ["The free electrons' plasma energy is 2.41 eV (2.3 across c and 2.6 along c). The mean ε₁ first rises through zero at 0.33 eV, but with an ε₂ of 83 that is too damped to count as a plasmon. The lowest zero that is sharp, or has little loss, is the plasmon at 21.80 eV.", "The mean ε₂ of the transitions between bands is already over 1 at 0.3 eV, the lowest energy that is looked at, so no onset is given. A clear window, in which it stays under 1 just above the plasmon, is looked for only where the plasmon lies under 5 eV.", "The absorption of a small sphere of it in water has no strong, clear peak between 0.5 and 5 eV, but rises to 44 μm² per μm³ by 5 eV. The sphere's plasmon needs ε₁ near −3.5 and a small ε₂.", "From 4.95 eV to 5.38 eV, ε₁ is negative for one polarisation and positive for another, and that is the widest of several such stretches. But to count as hyperbolic it has to be larger in size than ε₂ in both, and no such range is 0.05 eV wide. Within that stretch it comes nearest at 5.26 eV, where ε is 0.91 + 9.9i across c and −0.87 + 9.9i along c."]}, "run_times": {"this_property": ["r²SCAN single point with independent-particle optics (13 atoms, 324 k-points, 162-point k-mesh for the optics, 179 bands, k·p interpolation between the k-points): 1.8 min on 4 vCPUs (AMD EPYC)."]}}